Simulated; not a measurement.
{"formula": "LiAgTeCl6", "space_group": "P-31c", "property": "orbital make-up of the electronic states", "method": {"name": "r²SCAN+rVV10, with Löwdin's projections of the states", "program": "our DFT code", "known_error": "In our tests on 61 crystals, our DFT code and VASP agreed within 0.05 eV on a centre and 1 point on a share nine times in ten, but another choice of orbitals often changes a share by 10 to 60% of itself, and typically moves a centre by 0.1 eV, or by 0.3 for an early metal's d and 0.7 for a metal's p."}, "notes": ["Our DFT code projects the states on free atoms' orbitals, made orthogonal by Löwdin's method, and our own script averages over energy, so counts and shares are approximate.", "A shell's centre is the mean energy of the middle 80% of its filled states, over all its element's atoms, and its marks are the means around their 10% and 90% points. Its count includes its share of the bonds, so a formally empty shell has one too.", "Energies are from the valence-band top, and states are counted down to −12 eV, or −17 for Te 5s, Te 5p and Cl 3p. A shell may have gaps between its marks, so its centre is a mean and needn't be a level. Weight in a distant band can pull a mark far out, and the centre too.", "The shares of the highest filled and the lowest empty state are means over any states that are degenerate with them. Those within 0.3 eV can differ, since a flatter band nearby can outweigh that state.", "The rest of the states lies in shells that aren't named, such as most elements' outer s, or in no orbital, as between the atoms. Most metals' empty p shells aren't projected on, so their neighbours' counts and shares take in part of that weight.", "These states are calculated without spin–orbit coupling, which would split Te 5p.", "The remaining notes are on the crystal's structure and ground state.", "r²SCAN+rVV10 puts Cu's and Ag's filled d levels too high, so such a compound's gap is typically 1 to 2 eV too narrow, and can close.", "With spin–orbit coupling a gap in r²SCAN+rVV10 is usually too narrow, so it needn't be nearer the real one than the gap without."], "structure": {"cell": {"a": 6.435, "c": 11.926}, "sites": [["Li", "2c", "1/3", "2/3", 0.25], ["Ag", "2b", 0, 0, 0], ["Te", "2d", "2/3", "1/3", 0.25], ["Cl", "12i", -0.0023, 0.348, 0.628]], "relaxed_in": "r²SCAN+rVV10", "starting_structure": "a calculated one from the Alexandria database"}, "values": {"filled_shells": {"Ag 4d": {"electrons_per_atom": 9.9, "centre_eV": -1.86, "lower_mark_eV": -3.4, "upper_mark_eV": -0.5}, "Te 5s": {"electrons_per_atom": 2.0, "centre_eV": -10.93, "lower_mark_eV": -16.2, "upper_mark_eV": -1.0}, "Te 5p": {"electrons_per_atom": 2.6, "centre_eV": null, "lower_mark_eV": null, "upper_mark_eV": -3.9}, "Cl 3p": {"electrons_per_atom": 5.5, "centre_eV": -2.64, "lower_mark_eV": -4.8, "upper_mark_eV": -1.0}}, "shares_within_0.3_eV_of_the_valence_band_top_percent": {"Cl 3p": 56, "Ag 4d": 36, "Te 5s": 7, "Te 5p": 1, "the rest": 1}, "shares_within_0.3_eV_of_the_conduction_band_bottom_percent": {"Te 5p": 48, "Cl 3p": 32, "the rest": 19}, "shares_of_the_highest_filled_state_percent": {"Cl 3p": 58, "Ag 4d": 31, "Te 5s": 9, "the rest": 1}, "shares_of_the_lowest_empty_state_percent": {"Te 5p": 43, "Cl 3p": 28, "the rest": 28}}, "ground_state": {"method": "r²SCAN+rVV10", "program": "our DFT code", "energy_above_hull_meV_per_atom": 13, "magnetic_order": "none"}, "notes_on_the_results": {"notes": ["Part of Te 5p lies far down, among the s bands, which pull its lower mark down to −15.1 eV, and can pull its centre too, which comes out at −6.24 eV, so neither is given as a value."]}, "run_times": {"this_property": ["Our DFT code, r²SCAN+rVV10 single point with density of states (18 atoms, 75 k-points, 500-point k-mesh for the density of states): 53 s on 16 vCPUs (Intel Xeon)."]}}